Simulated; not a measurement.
{"formula": "ZnCr2O4", "space_group": "Fd-3m", "property": "magnetic order and moments", "units": {"net spin moment": "μB per formula unit", "spin moment of Cr": "μB"}, "notes": ["An atom's calculated moment is the spin within a sphere whose radius is about 0.4 of its shortest bond. That isn't what is measured: in an ionic crystal it leaves out part of the ion's spin, a tenth in one test. So no difference from a measured moment is worked out.", "The measured volume is a single paper's, mostly at room temperature, and other papers' can differ from it by 1 or 2%.", "A ground state's magnetic order is among collinear orders.", "A ground state's net spin moment is of the spins alone.", "A ground state's spin moment of Cr is of the spin within an atomic sphere.", "A hybrid's magnetic order is among a few collinear orders from r²SCAN's search.", "The starting structure is a measured one from the Crystallography Open Database, with 14 atoms in the primitive cell.", "The ground states with a U are in r²SCAN+U (U = 1 eV on Cr) and PBE+U (U = 2.8 eV on Cr).", "Each ground state has the lowest of a few collinear magnetic orders, which needn't be the real crystal's.", "A method without structure_from relaxed the crystal itself. Its time sums all of its runs on this crystal, with any search of magnetic orders. A method with structure_from starts from that ground state, whose runs its time leaves out, and so does one with relaxed_again_from, which then relaxes the crystal by its own method. Runs on elements and free atoms, which many crystals share, are mostly left out too. Machines differ, so like runs' times can differ severalfold. K-points are counted before symmetry."], "calculated": {"the local density approximation": [{"method": "LDA", "program": "our DFT code", "qualified_as": {"net spin moment": "in its own antiferromagnetic order"}, "values": {"magnetic order": "antiferromagnetic", "net spin moment": 0.0, "spin moment of Cr": 2.2}, "vCPU_hours": 2.9, "longest_run": "Our DFT code, LDA relaxation (28 atoms, 150 k-points, spin-polarised, 9 steps): 3.1 min on 16 vCPUs (Intel Xeon)"}], "GGAs": [{"method": "AM05", "program": "VASP 6.6.1", "qualified_as": {"net spin moment": "in its own antiferromagnetic order"}, "values": {"magnetic order": "antiferromagnetic", "net spin moment": 0.0, "spin moment of Cr": 2.29}}, {"method": "BLYP", "program": "our DFT code", "qualified_as": {"net spin moment": "in its own antiferromagnetic order"}, "values": {"magnetic order": "antiferromagnetic", "net spin moment": 0.0, "spin moment of Cr": 2.37}, "vCPU_hours": 2.9, "longest_run": "Our DFT code, BLYP single point with band energies (28 atoms, 150 k-points, bands at 65 k-points, spin-polarised): 2.4 min on 16 vCPUs (Intel Xeon)"}, {"method": "PBE", "program": "VASP 6.6.1", "qualified_as": {"net spin moment": "in its own antiferromagnetic order"}, "values": {"magnetic order": "antiferromagnetic", "net spin moment": 0.0, "spin moment of Cr": 2.34}}, {"method": "PBE", "program": "our DFT code", "qualified_as": {"net spin moment": "in its own antiferromagnetic order"}, "values": {"magnetic order": "antiferromagnetic", "net spin moment": 0.0, "spin moment of Cr": 2.34}, "vCPU_hours": 2.4, "longest_run": "Our DFT code, PBE single point with band energies (28 atoms, 150 k-points, bands at 65 k-points, spin-polarised): 3.9 min on 16 vCPUs (Intel Xeon)"}, {"method": "PBEsol", "program": "our DFT code", "qualified_as": {"net spin moment": "in its own antiferromagnetic order"}, "values": {"magnetic order": "antiferromagnetic", "net spin moment": 0.0, "spin moment of Cr": 2.28}, "vCPU_hours": 2.4, "longest_run": "Our DFT code, PBEsol single point with band energies (28 atoms, 150 k-points, bands at 19 k-points, spin-polarised): 1.9 min on 16 vCPUs (Intel Xeon)"}, {"method": "PBEsol", "program": "VASP 6.6.1", "qualified_as": {"net spin moment": "in its own antiferromagnetic order"}, "values": {"magnetic order": "antiferromagnetic", "net spin moment": 0.0, "spin moment of Cr": 2.28}}, {"method": "revPBE", "program": "our DFT code", "qualified_as": {"net spin moment": "in its own antiferromagnetic order"}, "values": {"magnetic order": "antiferromagnetic", "net spin moment": 0.0, "spin moment of Cr": 2.38}, "vCPU_hours": 2.1, "longest_run": "Our DFT code, revPBE single point with band energies (28 atoms, 150 k-points, bands at 65 k-points, spin-polarised): 2.7 min on 16 vCPUs (Intel Xeon)"}, {"method": "RPBE", "program": "our DFT code", "qualified_as": {"net spin moment": "in its own antiferromagnetic order"}, "values": {"magnetic order": "antiferromagnetic", "net spin moment": 0.0, "spin moment of Cr": 2.39}, "vCPU_hours": 2.3, "longest_run": "Our DFT code, RPBE single point with band energies (28 atoms, 150 k-points, bands at 34 k-points, spin-polarised): 2.0 min on 16 vCPUs (Intel Xeon)"}], "GGAs with dispersion forces": [{"method": "BEEF-vdW", "program": "VASP 6.6.1", "qualified_as": {"net spin moment": "in its own antiferromagnetic order"}, "values": {"magnetic order": "antiferromagnetic", "net spin moment": 0.0, "spin moment of Cr": 2.41}}, {"method": "optB86b-vdW", "program": "VASP 6.6.1", "qualified_as": {"net spin moment": "in its own antiferromagnetic order"}, "values": {"magnetic order": "antiferromagnetic", "net spin moment": 0.0, "spin moment of Cr": 2.33}}, {"method": "optB88-vdW", "program": "VASP 6.6.1", "qualified_as": {"net spin moment": "in its own antiferromagnetic order"}, "values": {"magnetic order": "antiferromagnetic", "net spin moment": 0.0, "spin moment of Cr": 2.34}}, {"method": "PBE+D3", "program": "our DFT code", "qualified_as": {"net spin moment": "in its own antiferromagnetic order"}, "values": {"magnetic order": "antiferromagnetic", "net spin moment": 0.0, "spin moment of Cr": 2.32}, "vCPU_hours": 2.2, "longest_run": "Our DFT code, PBE+D3 relaxation (28 atoms, 36 k-points, spin-polarised, 6 steps): 2.6 min on 16 vCPUs (Intel Xeon)"}, {"method": "rev-vdW-DF2", "program": "VASP 6.6.1", "qualified_as": {"net spin moment": "in its own antiferromagnetic order"}, "values": {"magnetic order": "antiferromagnetic", "net spin moment": 0.0, "spin moment of Cr": 2.33}}, {"method": "revPBE+D3", "program": "our DFT code", "qualified_as": {"net spin moment": "in its own antiferromagnetic order"}, "values": {"magnetic order": "antiferromagnetic", "net spin moment": 0.0, "spin moment of Cr": 2.34}, "vCPU_hours": 1.6, "longest_run": "Our DFT code, revPBE+D3 relaxation (28 atoms, 36 k-points, spin-polarised, 6 steps): 1.9 min on 16 vCPUs (Intel Xeon)"}, {"method": "rVV10", "program": "VASP 6.6.1", "qualified_as": {"net spin moment": "in its own antiferromagnetic order"}, "values": {"magnetic order": "antiferromagnetic", "net spin moment": 0.0, "spin moment of Cr": 2.32}}, {"method": "vdW-DF-cx", "program": "VASP 6.6.1", "qualified_as": {"net spin moment": "in its own antiferromagnetic order"}, "values": {"magnetic order": "antiferromagnetic", "net spin moment": 0.0, "spin moment of Cr": 2.32}}, {"method": "vdW-DF2", "program": "VASP 6.6.1", "qualified_as": {"net spin moment": "in its own antiferromagnetic order"}, "values": {"magnetic order": "antiferromagnetic", "net spin moment": 0.0, "spin moment of Cr": 2.38}}, {"method": "vdW-DF3-opt2", "program": "VASP 6.6.1", "qualified_as": {"net spin moment": "in its own antiferromagnetic order"}, "values": {"magnetic order": "antiferromagnetic", "net spin moment": 0.0, "spin moment of Cr": 2.32}}], "meta-GGAs": [{"method": "LAK", "program": "VASP 6.6.1", "qualified_as": {"net spin moment": "in its own antiferromagnetic order"}, "values": {"magnetic order": "antiferromagnetic", "net spin moment": 0.0, "spin moment of Cr": 2.45}}, {"method": "MS2", "program": "VASP 6.6.1", "qualified_as": {"net spin moment": "in its own antiferromagnetic order"}, "values": {"magnetic order": "antiferromagnetic", "net spin moment": 0.0, "spin moment of Cr": 2.36}}, {"method": "revTPSS", "program": "VASP 6.6.1", "qualified_as": {"net spin moment": "in its own antiferromagnetic order"}, "values": {"magnetic order": "antiferromagnetic", "net spin moment": 0.0, "spin moment of Cr": 2.34}}, {"method": "r²SCAN", "program": "our DFT code", "qualified_as": {"net spin moment": "in its own antiferromagnetic order"}, "values": {"magnetic order": "antiferromagnetic", "net spin moment": 0.0, "spin moment of Cr": 2.4}, "vCPU_hours": 2.4, "longest_run": "Our DFT code, r²SCAN relaxation (28 atoms, 36 k-points, spin-polarised, 5 steps): 2.4 min on 16 vCPUs (Intel Xeon)"}, {"method": "r²SCAN", "program": "VASP 6.6.1", "qualified_as": {"net spin moment": "in its own antiferromagnetic order"}, "values": {"magnetic order": "antiferromagnetic", "net spin moment": 0.0, "spin moment of Cr": 2.4}}, {"method": "r²SCAN", "program": "ABINIT 10.8.3", "qualified_as": {"net spin moment": "in its own antiferromagnetic order"}, "values": {"magnetic order": "antiferromagnetic", "net spin moment": 0.0, "spin moment of Cr": 2.4}}, {"method": "r²SCAN+D3", "program": "our DFT code", "qualified_as": {"net spin moment": "in its own antiferromagnetic order"}, "values": {"magnetic order": "antiferromagnetic", "net spin moment": 0.0, "spin moment of Cr": 2.4}, "vCPU_hours": 2.7, "longest_run": "Our DFT code, r²SCAN+D3 relaxation (28 atoms, 36 k-points, spin-polarised, 7 steps): 3.3 min on 16 vCPUs (Intel Xeon)"}, {"method": "r²SCAN+D4", "program": "our DFT code", "qualified_as": {"net spin moment": "in its own antiferromagnetic order"}, "values": {"magnetic order": "antiferromagnetic", "net spin moment": 0.0, "spin moment of Cr": 2.4}, "vCPU_hours": 2.3, "longest_run": "Our DFT code, r²SCAN+D4 relaxation (28 atoms, 36 k-points, spin-polarised, 8 steps): 2.2 min on 16 vCPUs (Intel Xeon)"}, {"method": "r²SCAN+rVV10", "program": "our DFT code", "qualified_as": {"net spin moment": "in its own antiferromagnetic order"}, "values": {"magnetic order": "antiferromagnetic", "net spin moment": 0.0, "spin moment of Cr": 2.39}, "vCPU_hours": 2.2, "longest_run": "Our DFT code, r²SCAN+rVV10 single point with band energies (28 atoms, 150 k-points, bands at 65 k-points, spin-polarised): 2.8 min on 16 vCPUs (Intel Xeon)"}, {"method": "SCAN", "program": "VASP 6.6.1", "qualified_as": {"net spin moment": "in its own antiferromagnetic order"}, "values": {"magnetic order": "antiferromagnetic", "net spin moment": 0.0, "spin moment of Cr": 2.38}}], "functionals with a Hubbard U": [{"method": "PBE+U", "program": "our DFT code", "qualified_as": {"net spin moment": "in its own antiferromagnetic order"}, "values": {"magnetic order": "antiferromagnetic", "net spin moment": 0.0, "spin moment of Cr": 2.46}, "vCPU_hours": 1.9, "longest_run": "Our DFT code, PBE+U relaxation (28 atoms, 36 k-points, spin-polarised, 5 steps): 96 s on 16 vCPUs (Intel Xeon)"}, {"method": "r²SCAN+U", "program": "our DFT code", "qualified_as": {"net spin moment": "in its own antiferromagnetic order"}, "values": {"magnetic order": "antiferromagnetic", "net spin moment": 0.0, "spin moment of Cr": 2.44}, "vCPU_hours": 3.0, "longest_run": "Our DFT code, r²SCAN+U single point with band energies (28 atoms, 150 k-points, bands at 65 k-points, spin-polarised): 3.0 min on 16 vCPUs (Intel Xeon)"}, {"method": "PBEsol with its own U and V", "program": "our DFT code", "structure_from": "r²SCAN+U", "calculation": "linear response for U and V", "magnetic_order_of_its_ground_state": "antiferromagnetic", "values": {"spin moment of Cr": 2.49}, "vCPU_hours": 2.5, "longest_run": "Our DFT code, PBEsol+U+V self-consistent Hubbard parameters by DFPT with ground states and bands (28 atoms, 2×2×2 k-mesh, 2-point q-mesh, spin-polarised): 4.7 min on 32 vCPUs (Intel Xeon)"}, {"method": "r²SCAN with its own U and V", "program": "our DFT code", "structure_from": "r²SCAN+U", "calculation": "linear response for U and V in r²SCAN", "magnetic_order_of_its_ground_state": "antiferromagnetic", "values": {"spin moment of Cr": 2.5}, "vCPU_hours": 34, "longest_run": "Our DFT code, r²SCAN+U+V self-consistent Hubbard parameters by finite-difference linear response in the cell and a supercell, with ground states and bands (224 atoms, 1 k-point, spin-polarised): 34 min on 60 vCPUs (AMD EPYC)"}], "hybrid functionals": [{"method": "B3LYP", "program": "our DFT code", "qualified_as": {"net spin moment": "in its own antiferromagnetic order"}, "values": {"magnetic order": "antiferromagnetic", "net spin moment": 0.0, "spin moment of Cr": 2.46}, "vCPU_hours": 15, "longest_run": "Our DFT code, B3LYP relaxation (28 atoms, 32 k-points, spin-polarised, 5 steps): 27 min on 16 vCPUs (Intel Xeon)"}, {"method": "HSE06", "program": "our DFT code", "qualified_as": {"net spin moment": "in its own antiferromagnetic order"}, "values": {"magnetic order": "antiferromagnetic", "net spin moment": 0.0, "spin moment of Cr": 2.45}, "vCPU_hours": 14, "longest_run": "Our DFT code, HSE06 relaxation (28 atoms, 32 k-points, spin-polarised, 4 steps): 19 min on 16 vCPUs (Intel Xeon)"}, {"method": "HSE06+D3", "program": "our DFT code", "qualified_as": {"net spin moment": "in its own antiferromagnetic order"}, "values": {"magnetic order": "antiferromagnetic", "net spin moment": 0.0, "spin moment of Cr": 2.44}, "vCPU_hours": 11, "longest_run": "Our DFT code, HSE06+D3 relaxation (28 atoms, 32 k-points, spin-polarised, 4 steps): 13 min on 16 vCPUs (Intel Xeon)"}, {"method": "HSEsol", "program": "our DFT code", "qualified_as": {"net spin moment": "in its own antiferromagnetic order"}, "values": {"magnetic order": "antiferromagnetic", "net spin moment": 0.0, "spin moment of Cr": 2.42}, "vCPU_hours": 12, "longest_run": "Our DFT code, HSEsol single point (28 atoms, 32 k-points, spin-polarised): 9.9 min on 16 vCPUs (Intel Xeon)"}, {"method": "PBE0", "program": "our DFT code", "qualified_as": {"net spin moment": "in its own antiferromagnetic order"}, "values": {"magnetic order": "antiferromagnetic", "net spin moment": 0.0, "spin moment of Cr": 2.45}, "vCPU_hours": 11, "longest_run": "Our DFT code, PBE0 relaxation (28 atoms, 32 k-points, spin-polarised, 4 steps): 9.3 min on 16 vCPUs (Intel Xeon)"}, {"method": "r²SCAN0", "program": "our DFT code", "qualified_as": {"net spin moment": "in its own antiferromagnetic order"}, "values": {"magnetic order": "antiferromagnetic", "net spin moment": 0.0, "spin moment of Cr": 2.47}, "vCPU_hours": 13, "longest_run": "Our DFT code, r²SCAN0 relaxation (28 atoms, 32 k-points, spin-polarised, 4 steps): 15 min on 16 vCPUs (Intel Xeon)"}, {"method": "r²SCANh", "program": "our DFT code", "qualified_as": {"net spin moment": "in its own antiferromagnetic order"}, "values": {"magnetic order": "antiferromagnetic", "net spin moment": 0.0, "spin moment of Cr": 2.44}, "vCPU_hours": 16, "longest_run": "Our DFT code, r²SCANh relaxation (28 atoms, 32 k-points, spin-polarised, 4 steps): 23 min on 16 vCPUs (Intel Xeon)"}]}, "without_a_value": [{"methods": ["r²SCAN-L in VASP"], "why": "Our set-up doesn't run it."}, {"methods": ["OFR2 in VASP"], "why": "Our set-up doesn't run it."}]}